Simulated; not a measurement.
{"formula": "CaMgTl2", "space_group": "Fm-3m", "property": "optical response and colour of a metal", "method": {"name": "r²SCAN", "program": "dft", "known_error": "In our tests on 21 metals, its reflectance near 633 nm missed the measured one by 4 percentage points in the median, but by 19 to 28 in copper, TiN and AuAl₂, and in an earlier test by 38 in VN."}, "notes": ["The spectrum is that of independent particles, without local fields or spin–orbit coupling. The free electrons' damping isn't calculated, but taken as 0.1 eV. The transitions between bands are smeared by 0.1 eV, and their lifetimes, which would smooth peaks and dips, are left out.", "A reflectance is a flat surface's at normal incidence, and the colour is that of its mirror reflection in daylight. They and ε are means over polarisations. The film is free-standing and has that mean ε, and the sunlight is AM1.5G. The sphere is far smaller than the wavelength, and a value for a range is a mean over photon energy. The dip is the lowest clear local minimum from 390 to 750 nm, and its place is only rough.", "The lowest plasmon is taken as the first energy at which ε₁ rises through zero with an ε₂ under 2, or under 5 if that zero is sharp. The strongest peak of energy loss can lie far higher. Over 8 eV ε₁ often grazes zero, so the plasmon can be many eV wide, and another zero could have counted. Its energy hasn't been tested against measurement."], "structure": {"cell": {"a": 7.46}, "sites": [["Ca", "4a", 0, 0, 0], ["Mg", "4b", 0.5, 0.5, 0.5], ["Tl", "8c", 0.25, 0.25, 0.25]], "relaxed_in": "r²SCAN", "starting_structure": "a calculated one from the Materials Project"}, "values": {"unscreened_plasma_energy_of_free_electrons_eV": 5.41, "lowest_plasmon_eV": 10.6, "interband_onset_eV": null, "reflectance_percent": {"450 nm": 44, "550 nm": 84, "633 nm": 88, "650 nm": 89}, "permittivity_at_633_nm": {"ε1": -17, "ε2": 4.9}, "dip_in_reflectance": {"wavelength_nm": 420, "reflectance_percent": 39}, "interband_ε2": {"0.5 eV": 177, "0.75 eV": 48, "1 eV": 23, "1.25 eV": 13, "1.5 eV": 10, "2 eV": 4.3, "3 eV": 7.6, "5 eV": 2.9}, "plasmonic_quality_−ε1/ε2_at_633_nm": 3.5, "colour_CIELAB": {"L*": 93, "a*": -6, "b*": 29, "C*": 30}, "sunlight_absorbed_by_an_opaque_piece_percent": 17, "daylight_through_a_10_nm_film_percent": 50, "absorption_of_a_small_sphere_in_water_um2_per_um3": {"400 to 700 nm": 29, "700 to 1350 nm": 1.3}, "mean_interband_ε2_from_800_to_2500_nm": 37}, "ground_state": {"method": "r²SCAN", "program": "dft", "energy_above_hull_meV_per_atom": 0, "magnetic_order": "none"}, "notes_on_the_results": {"notes": ["The mean ε₁ first rises through zero at 3.06 eV, but with an ε₂ of 8.5 that is too damped to count as a plasmon. The lowest zero that is sharp, or has little loss, is the plasmon at 10.60 eV.", "Up to 8 eV, the mean ε₂ of the transitions between bands has a local peak of 13 at 3.3 eV. It is already over 1 at 0.3 eV, the lowest energy that is looked at, so no onset is given. A clear window, in which it stays under 1 just above the plasmon, is looked for only where the plasmon lies under 5 eV.", "Between 0.5 and 5 eV, a small sphere of it in water absorbs with its most prominent peak at 2.63 eV, where its cross-section for each volume is 67 μm² per μm³ and ε is −4.1 + 4.1i. By 5 eV that cross-section has risen further, to 158. The sphere's plasmon needs ε₁ near −3.5 and a small ε₂."]}, "run_times": {"this_property": ["r²SCAN single point with independent-particle optics (4 atoms, 8×8×8 k-mesh, 58 bands, k·p interpolation between the k-points): 13 s on 4 vCPUs (Intel Xeon)."]}}